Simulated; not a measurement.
{"formula": "Cu2Sc2O5", "space_group": "Pna2_1", "property": "pair of antisites", "of": {"defect": "Cu and Sc on each other's sites", "charge": 0}, "method": {"name": "r²SCAN supercell, relaxed in a fixed cell", "program": "dft", "known_error": "It wasn't checked against measurement; in seven tests a larger cell changed it by up to 0.34 eV, and may change it by more where the two atoms aren't neighbours or leave their sites."}, "notes": ["Two nearby atoms of unlike elements, from among Cu and Sc, were exchanged in an antiferromagnetic supercell of 108 atoms that repeats every 9.7 Å, and all atoms were relaxed in the fixed cell.", "Only the neutral defect was calculated, though in a crystal with a gap a charged one may cost less.", "An element's sites are numbered in the order in which the structure lists them.", "The remaining notes are on the crystal's structure and ground state.", "r²SCAN can choose the wrong magnetic order, or give one to a crystal that really has none."], "caution": "The crystal's structure or ground state is in some doubt; see the notes after the results.", "structure": {"cell": {"a": 10.438, "b": 3.217, "c": 12.016}, "sites": [["Cu", "4a", 0.0095, 0.1559, 0], ["Cu", "4a", 0.2398, 0.3513, 0.1098], ["Sc", "4a", 0.0397, 0.2828, 0.7202], ["Sc", "4a", 0.2105, 0.2831, 0.3901], ["O", "4a", 0.0682, 0.2161, 0.1546], ["O", "4a", 0.0799, 0.7736, 0.3574], ["O", "4a", 0.1247, 0.2101, 0.5549], ["O", "4a", 0.1703, 0.7855, 0.7523], ["O", "4a", 0.1812, 0.2895, 0.9549]], "relaxed_in": "r²SCAN", "starting_structure": "a measured one from the Crystallography Open Database"}, "values": {"energy_to_exchange_two_nearby_atoms_eV": 1.27}, "ground_state": {"method": "r²SCAN", "program": "dft", "energy_above_hull_meV_per_atom": 40, "magnetic_order": "antiferromagnetic"}, "notes_on_the_results": {"notes": ["The cheapest pair is Cu1–Sc2 (3.21 Å), whose exchange takes 1.27 eV.", "The mean distance to the atoms that were nearest to each site goes from 1.95 to 2.04 Å with Sc on Cu1's site (4 O) and from 2.13 to 2.18 Å with Cu on Sc2's site (6 O, which end at 1.94 to 2.47 Å). The only distance that shortens by 0.4 Å or more, to under 3.6 Å, is O–Sc, from 2.56 to 2.04 Å.", "The exchanged atoms' moments: Cu +0.7 μB, against +0.6 on its own site. Each is counted in a sphere whose size follows the atom's shortest bond, so part of a change can come from that. The crystal's gap in r²SCAN is 1.35 eV, and the swap leaves no level deep in it, and no free electrons or holes. Its empty levels lie down to about 0.2 eV under the conduction band.", "A learned potential (PET-OMat) gave DFT its first guesses, and found no other low minimum by pushing the atoms around this pair, leaving aside any in which it goes back. Also relaxed: Cu2–Sc1 (3.23 Å), 0.11 eV higher; Cu1–Sc1 (3.24 Å), 0.13 eV higher; Cu1–Sc2 (3.00 Å), 0.15 eV higher; Cu2–Sc2 (3.25 Å), 0.17 eV higher; Cu2–Sc2 (3.03 Å), 0.28 eV higher; Cu2–Sc2 (3.39 Å), 0.29 eV higher; Cu1–Sc1 (3.04 Å), 0.30 eV higher; Cu1–Sc2 (3.42 Å), 0.32 eV higher; Cu2–Sc1 (3.00 Å), 0.32 eV higher; Cu1–Sc1 (3.40 Å), 0.37 eV higher; Cu2–Sc1 (3.41 Å), 0.47 eV higher.", "The remaining notes are on the crystal's structure and ground state.", "Without a U, the gap in r²SCAN of a compound with moments on an open d shell can be several times too narrow."]}, "run_times": {"this_property": ["The learned potential PET-OMat, relaxations of a supercell with an antisite pair (108 atoms, 12 defect positions): 69 s on 16 vCPUs (Intel Xeon).", "r²SCAN relaxation in a fixed cell, 16 runs (108 atoms, 4 k-points, spin-polarised): from 62 s (5 steps) to 2.4 min (8 steps) on 16 vCPUs (AMD EPYC), summing to 27 min.", "r²SCAN single point, 41 runs (spin-polarised): from 43 s (108 atoms, 4 k-points) to 6.4 min (108 atoms, 3×3×3 k-mesh) on 16 vCPUs (AMD EPYC), summing to 56 min.", "r²SCAN single point (36 atoms, 12 k-points, spin-polarised): 54 s on 4 vCPUs (AMD EPYC).", "Together these used 23 vCPU-hours.", "Its runs, timed or not, include those on the perfect crystal."]}}